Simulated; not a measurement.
{"formula": "Ti2MnFeIr2Ga2", "space_group": "P-4m2", "property": "magnetic ground state among collinear orders", "method": {"name": "r²SCAN", "program": "dft", "known_error": "On metals of V to Ni other than oxides and halides in our tests, it told rightly whether a magnet has a net moment or is an antiferromagnet in 82 of 96, made strong magnets' net moments 14% too large on average, and gave moments to 13 of 22 that have no magnetic order."}, "notes": ["The moments are spins alone, and a site's is that within a sphere whose radius is about 0.4 of its atom's shortest bond.", "A label such as Ir1 counts that element's sites, in the structure's order.", "The values with spin–orbit coupling rest on a further run, with no atom moved and the spins started along c. All the others leave it out.", "The polarisation is averaged over about 0.1 eV.", "Moments that are too large can reverse the polarisation's sign, as they do in iron.", "r²SCAN puts the magnetic metals Cr, Fe and Co too low in energy beside many of their compounds, so one that has been made can seem unstable, most of all where that element is among its competing phases.", "In our tests r²SCAN made most magnetic metals' net moments too large, a few by over half. A weak moment can be several times too large, and even a large one may not be real."], "caution": "Some of these results are doubtful; see the notes after them.", "structure": {"cell": {"a": 4.248, "c": 6.223}, "sites": [["Ti", "2g", 0, 0.5, 0.2633], ["Mn", "1a", 0, 0, 0], ["Fe", "1c", 0.5, 0.5, 0.5], ["Ir", "1b", 0.5, 0.5, 0], ["Ir", "1d", 0, 0, 0.5], ["Ga", "2g", 0, 0.5, 0.7435]], "relaxed_in": "r²SCAN", "starting_structure": "a calculated one from the Open Quantum Materials Database"}, "values": {"magnetic_order": "ferrimagnetic", "kind_of_order_is_decided_in_this_method": false, "net_moment_μB_per_formula_unit": 3.18, "magnetisation_T": 0.33, "site_moments_μB": {"Ti": -0.12, "Mn": 3.65, "Fe": [1.75, -2.42], "Ir1": [0.23, 0.03], "Ir2": 0.07}, "spin_polarisation_at_fermi_level_percent": 4, "with_spin_orbit": {"sizes_of_spin_moments_μB": {"Mn": 3.64, "Fe": {"from": 1.73, "to": 2.42}, "Ir": {"from": 0.02, "to": 0.22}}, "net_spin_moment_μB_per_formula_unit": 3.13}, "without_it_on_the_same_k_points": {"sizes_of_spin_moments_μB": {"Mn": 3.64, "Fe": {"from": 1.7, "to": 2.42}, "Ir": {"from": 0.02, "to": 0.22}}, "net_spin_moment_μB_per_formula_unit": 3.12}, "list_of_orders": [{"order": "the ground state's order (spins opposed in none of the Mn–Mn pairs at 4.22 Å, all of the Fe–Fe pairs at 4.22 Å, half of the Fe–Mn pairs at 4.34 Å and none of the Mn–Mn pairs at 6.30 Å)", "energy_meV_per_magnetic_atom": -0.4}, {"order": "Fe opposed to Mn (spins opposed in none of the Mn–Mn pairs at 4.22 Å, none of the Fe–Fe pairs at 4.22 Å, all of the Fe–Mn pairs at 4.34 Å and none of the Mn–Mn pairs at 6.30 Å)", "energy_meV_per_magnetic_atom": 0}, {"order": "spins opposed in all of the Mn–Mn pairs at 4.22 Å, all of the Fe–Fe pairs at 4.22 Å, half of the Fe–Mn pairs at 4.34 Å and none of the Mn–Mn pairs at 6.30 Å", "energy_meV_per_magnetic_atom": 23}]}, "ground_state": {"method": "r²SCAN", "program": "dft", "energy_above_hull_meV_per_atom": 41}, "notes_on_the_results": {"notes": ["By their coarse meshes of k-points, the list's energies can be several meV off.", "The magnetic order is undecided, since the lowest states are too close to rank with confidence. One of them has a net moment of 1.7 μB per formula unit, and the values are for another. Spins are opposed in all of the Fe–Fe pairs at 4.25 Å and in none of the Mn–Mn pairs at 4.25 Å.", "This is the lowest state found from 14 collinear starts. The list's distances and energies, per Mn or Fe atom, are from rougher runs with fewer k-points, on the structure relaxed from parallel spins. With the two compared states relaxed and with the full k-points, this state lies 2.3 meV per Mn or Fe atom below the state that parallel spins led to. Some spins of a parallel start turned over by themselves, so there is no relaxed parallel state to compare with. The list leaves out further states, from +30 up."]}}